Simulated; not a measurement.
{"formula": "PbTe", "space_group": "Fm-3m", "property": "point defect", "of": {"defect": "O on Te's site"}, "method": {"name": "r²SCAN+rVV10 supercell at one k-point, searched from several starting structures in PBEsol, corrected for its size, and set against HSE06's band edges", "program": "VASP 6.6.1, with our DFT code for the band edges and the permittivity, and pydefect 0.10.1 for the correction", "known_error": "This sort of defect wasn't checked systematically, but donors' levels deeper than 0.1 eV were 0.4 eV from measured ones on average, and anion vacancies' 0.6 eV; formation energies were 0.5 eV off for Schottky and Frenkel pairs, nearly all in halides, and a like calculation of neutral oxygen vacancies was 0.8 eV off."}, "notes": ["Charges from +2 to −2 were calculated, in a supercell of 54 atoms whose images lie 13.8 Å apart. There, at one mean-value k-point, away from Γ, VASP relaxed 15 defect structures with PBEsol, and then, with r²SCAN+rVV10, the best at each charge that the defect held. A relaxation stops, often at its first step in the second functional, once it is predicted to gain under 4 meV more in the first or 8 meV in the second, and that gain is counted. One that runs out of steps may have up to 50 meV left. The size correction (after Kumagai and Oba) uses a static permittivity of over 200.", "O₂ is taken as no richer than at 1000 K and 1 bar, and all else is at 0 K.", "An electron that might trap itself beside it wasn't sought. Only the nearest neighbours are listed, so longer bonds may be left out.", "The remaining notes are on the crystal's structure and ground state.", "The ground state's two gaps alone don't show whether spin–orbit coupling has inverted the bands.", "Without spin–orbit coupling, the gap in r²SCAN+rVV10 of a compound of Pb, Bi or Po can be far wider than the real one, as it is in PbTe and Bi₂Te₃.", "With spin–orbit coupling a gap in r²SCAN+rVV10 is usually too narrow, unless the bands are inverted, so it needn't be nearer the real one than the gap without."], "caution": "Some of these results are doubtful; see the notes after them.", "values": {"host_band_gap_eV": 1.15, "stable_charges": [0, -2], "transition_levels": [{"charges": "0/-2", "above_valence_band_eV": 1.02, "below_conduction_band_eV": 0.13}], "formation_energy_with_fermi_level_at_valence_band_top_eV": {"+2": 1.8, "0": 0.98, "-1": 2.22, "-2": 3.02}, "formation_energy_with_fermi_level_in_mid_gap_eV": 0.98, "growth_for_these_energies": {"favours_the_defect": "most", "chemical_potentials_from_elements_at_0_K_eV": {"O": -1.81, "Te": -0.25}, "in_equilibrium_with": ["solid PbO from the Materials Project"]}, "capture_of_a_carrier": {"charge_before": -2, "captures": "hole", "zero_phonon_line_eV": 0.8, "relaxation_energy_eV": 0.39, "mean_phonon_energy_meV": 10, "huang_rhys_factor": 37.5, "classical_barrier_to_nonradiative_capture_eV": 0.11, "emission_peak_if_radiative_eV": 0.41, "emission_width_at_300_K_eV": 0.33}}, "structure": {"cell": {"a": 6.49}, "sites": [["Pb", "4a", 0, 0, 0], ["Te", "4b", 0.5, 0.5, 0.5]], "relaxed_in": "r²SCAN+rVV10", "starting_structure": "a calculated one from the Materials Project"}, "ground_state": {"method": "r²SCAN+rVV10", "program": "our DFT code", "energy_above_hull_meV_per_atom": 0, "magnetic_order": "none"}, "repeats": [{"of": "the study of a defect", "report": ["With r²SCAN+rVV10, our DFT code recomputed the charge states that are stable or nearly so, on VASP's structures, with its own PAW files and elemental energies. The conditions of growth, the permittivity and HSE06's shift of the band edges weren't recomputed. Our DFT code's orbitals weren't examined, so VASP's runs decide which states count, and which of them move with a band edge. VASP's values are in brackets. Counting from the valence-band top, it has (0/−2) at 1.02 eV (1.02 eV). The defect's formation energy in mid-gap is 1.06 eV (0.98 eV), and its emission peaks at 0.40 eV (0.41 eV). The band is 0.33 eV wide (0.33 eV) at 300 K, but that keeps the phonons' energy from VASP's forces. The light is that of the transition that was picked from VASP's levels, and its relaxation is 0.38 eV (0.39 eV).", "VASP finds no donor level, and the states that our DFT code repeated give none."], "run_times": {"this_calculation": ["Our DFT code, r²SCAN+rVV10 single point, 3 runs (54 atoms, 1 k-point): from 15 s to 49 s on 4 vCPUs (AMD EPYC), summing to 1.8 min.", "Our DFT code, r²SCAN+rVV10 single point, 2 runs (54 atoms, 1 k-point, spin-polarised, charged cell): 25 to 29 s each on 16 vCPUs (AMD EPYC).", "pydefect, finite-size charge corrections, 3 runs: 2 s each on 4 vCPUs (AMD EPYC), summing to 6 s.", "Our DFT code, r²SCAN+rVV10 single point with band energies, 2 runs (2 atoms, 7×7×7 k-mesh): 4 s (bands at 26 k-points) and 5 s (bands at 4 k-points) on 4 vCPUs (AMD EPYC).", "Together these used 23 vCPU-minutes."]}}], "notes_on_the_results": {"notes": ["Aligned by the mean electrostatic potential, HSE06's valence-band top lies 0.13 eV below r²SCAN+rVV10's, and its conduction-band bottom level with r²SCAN+rVV10's, whose gap is 1.02 eV with the supercell's settings. These values leave out spin–orbit coupling, which narrows the ground state's gap by 0.93 eV. Unless it is said below, a deep level stays put while those edges move, so its depth changes by that edge's shift.", "The level (0/−2) takes more than one electron at once (negative U), and there the charge −1 lies 0.22 eV higher. No positive state was found to be stable in the gap (though the crossing (+2/0) lies only 0.41 eV inside the valence band).", "At a charge of 0, it has 3 Pb at 2.28 to 2.33 Å, where Te had 6 Pb at 3.25 Å (of which 3 Pb are now 4.04 to 4.18 Å away), and lies 0.9 Å off the site. At a charge of −2, it has 4 Pb at 2.37 to 2.43 Å, where Te had 6 Pb at 3.25 Å (of which 2 Pb are now 4.12 Å away), and lies 1.2 Å off the site, and 2 Pb atoms have moved 1.2 Å towards the defect's site.", "At a charge of −2 the defect can capture a hole from the valence-band top, which frees 0.80 eV. The atoms then move, by 11.3 amu^½ Å in mass-weighted distance, and give 0.39 eV to phonons, so the emission peaks at 0.41 eV. Of that relaxation, 0.08 eV is the correction for the cell's size, mostly for the ions' polarisation beyond it. The motion and its forces are only those within the cell. By the forces that set off that motion, the phonons' mean energy is 10 meV, and so the Huang–Rhys factor is 37. That makes the band 0.15 eV wide at half its height in the cold, and 0.33 eV at 300 K. The two states' parabolas cross 0.11 eV up, which is the classical barrier to capture without light. Any error in HSE06's gap passes into these energies. This capture is at the level (−1/−2), 0.80 eV above the valence-band top and 0.35 eV below the conduction-band bottom. That isn't among the levels above, since the state at a charge of −1 misses being stable by 0.22 eV where it comes nearest. In that state, with one unpaired electron and 73% of the atoms' spin on seven Pb and one O, it has 4 Pb at 2.40 to 2.51 Å, where Te had 6 Pb at 3.25 Å (of which 2 Pb are now 3.98 Å away), and lies 0.8 Å off the site, and 2 Pb atoms have moved 0.9 Å towards the defect's site. Stiff modes rule the phonons' mean energy, so the Huang–Rhys factor is a lower bound. In our tests in GaN, this method's emission peaks were 0.15 to 0.9 eV too low.", "That near the conduction-band bottom, and at so high a charge, (0/−2) may not lie in the gap at all, given the error of the correction for the cell's size.", "With the Fermi level at the valence-band top, the formation energy is 2.61 eV at a charge of +1. By these runs that charge is never stable, and in a larger cell the defect may not keep it.", "The remaining notes are on the crystal's structure and ground state.", "The crystal's relaxation began in space group Pnma with 8 atoms in the primitive cell, and ended within 0.03 Å of the higher symmetry of space group Fm-3m."]}, "run_times": {"this_property": ["Our DFT code, r²SCAN single point, 2 runs (2 atoms): 5 s (5×5×5 k-mesh) and 5 s (8×8×8 k-mesh) on 4 vCPUs (AMD EPYC).", "Our DFT code, r²SCAN single point with band energies, 3 runs (2 atoms): from 5 s (7×7×7 k-mesh, bands at 4 k-points) to 6 s (5×5×5 k-mesh, bands at 13 k-points) on 4 vCPUs (AMD EPYC), summing to 17 s.", "Our DFT code, HSE06 single point with band energies (2 atoms, 6×6×6 k-mesh, bands at 1 k-point): 8 s on 16 vCPUs (AMD EPYC).", "Our DFT code, r²SCAN DFPT Γ-point phonons, permittivity and Born charges with their ground state (2 atoms, 7×7×7 k-mesh, 11×11×11 k-mesh for the density and further k-points of its own for the field's response): 56 s on 4 vCPUs (AMD EPYC).", "Our DFT code, r²SCAN DFPT Γ-point phonons with their ground state (2 atoms, 11×11×11 k-mesh): 16 s on 4 vCPUs (AMD EPYC).", "pydefect, finite-size charge corrections, 19 runs: 1 to 2 s each on 4 vCPUs (AMD EPYC), summing to 32 s.", "Its runs, timed or not, include those on the perfect crystal, and any on an element, but not those behind its hull of competing phases."]}}